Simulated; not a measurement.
{"formula": "GdP", "space_group": "Fm-3m", "property": "optical response and colour of a metal", "method": {"name": "r²SCAN", "program": "dft", "known_error": "In our tests on 21 metals, its reflectance near 633 nm missed the measured one by 4 percentage points in the median, but by 19 to 28 in copper, TiN and AuAl₂, and in an earlier test by 38 in VN."}, "notes": ["The spectrum is that of independent particles, without local fields or spin–orbit coupling. The free electrons' damping isn't calculated, but taken as 0.1 eV. The transitions between bands are smeared by 0.1 eV, and their lifetimes, which would smooth peaks and dips, are left out.", "A reflectance is a flat surface's at normal incidence, and the colour is that of its mirror reflection in daylight. They and ε are means over polarisations. The film is free-standing and has that mean ε, and the sunlight is AM1.5G. The sphere is far smaller than the wavelength, and a value for a range is a mean over photon energy. The dip is the lowest clear local minimum from 390 to 750 nm, and its place is only rough.", "The remaining notes are on the crystal's structure and ground state.", "r²SCAN can choose the wrong magnetic order in a metal."], "caution": "Some of these results are doubtful; see the notes after them.", "structure": {"cell": {"a": 5.744}, "sites": [["Gd", "4a", 0, 0, 0], ["P", "4b", 0.5, 0.5, 0.5]], "relaxed_in": "r²SCAN", "starting_structure": "a calculated one from the Materials Project"}, "values": {"unscreened_plasma_energy_of_free_electrons_eV": null, "lowest_plasmon_eV": null, "interband_onset_eV": null, "reflectance_percent": {"450 nm": 35, "550 nm": 34, "633 nm": 37, "650 nm": 37}, "permittivity_at_633_nm": {"ε1": 7.6, "ε2": 10}, "dip_in_reflectance": {"wavelength_nm": 400, "reflectance_percent": 32}, "interband_ε2": {"0.5 eV": 0.92, "0.75 eV": 8.3, "1 eV": 11, "1.25 eV": 11, "1.5 eV": 11, "2 eV": 10, "3 eV": 8.0, "5 eV": 8.3}, "colour_CIELAB": {"L*": 66, "a*": 2, "b*": 0, "C*": 2}, "sunlight_absorbed_by_an_opaque_piece_percent": 63, "daylight_through_a_10_nm_film_percent": 42, "width_of_hyperbolic_range_eV": null, "absorption_of_a_small_sphere_in_water_um2_per_um3": {"400 to 700 nm": 13, "700 to 1350 nm": 4.6}, "mean_interband_ε2_from_800_to_2500_nm": 9.0}, "ground_state": {"method": "r²SCAN", "program": "dft", "energy_above_hull_meV_per_atom": 0, "magnetic_order": "antiferromagnetic", "kind_of_order_is_decided_in_this_method": false}, "notes_on_the_results": {"notes": ["In this method it is a semimetal, whose few free carriers depend on how the Fermi level is smeared. Their plasma energy comes out about 1.5 eV, which is too rough to count as a value, and the plasmon gets none either.", "Up to 8 eV, the mean ε₂ of the transitions between bands has local peaks of 12 at 1.6 eV and 9.8 at 4.2 eV. It is already over 1 at 0.3 eV, the lowest energy that is looked at, so no onset is given.", "The absorption of a small sphere of it in water has no strong, clear peak between 0.5 and 5 eV, but rises to 40 μm² per μm³ by 5 eV. The sphere's plasmon needs ε₁ near −3.5 and a small ε₂.", "From 6.48 eV to 6.53 eV, ε₁ is negative for one polarisation and positive for another. But to count as hyperbolic it has to be larger in size than ε₂ in both, and no such range is 0.05 eV wide. Within that stretch it comes nearest at 6.50 eV, where ε is −0.19 + 8.8i at 35° from c and 0.24 + 8.5i at 55° from b.", "These are the figures of the magnetic order that is given, and can change much with that order. The plasma energy and colour can be far off if the moments are false. Its magnetic order, with its orbitals, has less symmetry than the structure, and so adds to any difference between polarisations. Domains, or warmth, would average that part out. r²SCAN misplaces the f levels of Gd, so the transitions from or to them are unreliable.", "The order of its spins splits polarisations that the structure makes alike, so its contrast between polarisations and any hyperbolic range may owe something to that order, and aren't given as values.", "The remaining notes are on the crystal's structure and ground state.", "The magnetic order is undecided, since the lowest states are too close to rank with confidence."]}, "run_times": {"this_property": ["r²SCAN single point with independent-particle optics (4 atoms, 2,048 k-points, 52 empty bands, spin-polarised): 77 min on 4 vCPUs (AMD EPYC)."]}}